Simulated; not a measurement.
{"formula": "Rb3Ag2CuCl8", "space_group": "C2/m", "property": "magnetic ground state among collinear orders", "method": {"name": "r²SCAN+U+rVV10 (U = 3 eV on Cu)", "program": "dft", "known_error": "It can choose the wrong order, or give one to a crystal that really has none, and on three antiferromagnets of divalent Cu in our tests, r²SCAN with a U made the strongest coupling 1.3 to 1.9 times the measured one. Its competing phases and elements may have used any of our builds. Put on one zero, their energies agreed within 0.13 meV per atom in nine of ten, but about one magnetic run in fifty ended in another state."}, "notes": ["In our tests on five chlorides and bromides, the gap in r²SCAN with a U was up to 1.5 eV too narrow."], "values": {"magnetic_order": "none", "kind_of_order_is_decided_in_this_method": true, "net_moment_μB_per_formula_unit": 0.0}, "structure": {"cell": {"a": 13.185, "b": 6.523, "c": 9.224, "beta": 102.74}, "sites": [["Rb", "2a", 0, 0, 0], ["Rb", "4i", 0.3542, 0, 0.6205], ["Ag", "4i", 0.2856, 0, 0.1703], ["Cu", "2c", 0, 0, 0.5], ["Cl", "4i", 0.1633, 0, 0.327], ["Cl", "4i", 0.3598, 0, 0.9613], ["Cl", "8j", 0.0822, 0.236, 0.6583]], "relaxed_in": "r²SCAN+U+rVV10 (U = 3 eV on Cu)", "starting_structure": "a calculated one from the Alexandria database"}, "ground_state": {"method": "r²SCAN+U+rVV10", "program": "dft", "energy_above_hull_meV_per_atom": 73}, "notes_on_the_results": {"notes": ["The crystal's relaxation began in space group P-3m1 with 14 atoms in the primitive cell, and didn't keep that symmetry.", "No lower state came from starting with parallel or opposed spins."]}}